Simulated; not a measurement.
{"formula": "Sr2Si", "space_group": "Pnma", "property": "point defect", "of": {"defect": "P on Si's site"}, "method": {"name": "HSE06 supercell at one k-point, with the atoms held where r²SCAN left them after a search in PBEsol, and corrected for its size", "program": "VASP 6.6.1, with our DFT code for the band gap and the permittivities, and pydefect 0.10.1 for the correction", "known_error": "Twenty donors' levels were 0.13 eV from measured ones on average, but the eight deeper than 0.1 eV were 0.3 off and the worst 1.2."}, "notes": ["Charges from +1 to −1 were calculated, in a supercell of 48 atoms whose images lie 12.6 Å apart. There, at one mean-value k-point, away from Γ, VASP relaxed ten defect structures with PBEsol, and then, with r²SCAN, the best at each charge that the defect held. A relaxation stops, often at its first step in the second functional, once it is predicted to gain under 4 meV more in the first or 8 meV in the second, and that gain is counted. One that runs out of steps may have up to 50 meV left. The size correction (after Kumagai and Oba) uses a static permittivity of 22 to 26 by axis.", "Only the nearest neighbours are listed, so longer bonds may be left out.", "A shallow level's depth isn't the hybrid's own, since the model takes its mass and permittivity from the study in r²SCAN."], "caution": "Some of these results are doubtful; see the notes after them.", "values": {"host_band_gap_eV": 0.82, "stable_charges": [1, 0], "further_charges_may_be_stable": true, "transition_levels": [{"charges": "+1/0", "above_valence_band_eV": 0.82, "below_conduction_band_eV": 0.0, "kind": "shallow donor"}]}, "structure": {"cell": {"a": 8.132, "b": 5.142, "c": 9.58}, "sites": [["Sr", "4c", 0.0187, 0.25, 0.1739], ["Sr", "4c", 0.1506, 0.25, 0.5785], ["Si", "4c", 0.2532, 0.25, 0.8985]], "relaxed_in": "r²SCAN", "starting_structure": "a measured one from the Crystallography Open Database"}, "ground_state": {"method": "r²SCAN", "program": "our DFT code", "energy_above_hull_meV_per_atom": 0, "magnetic_order": "none"}, "notes_on_the_results": {"notes": ["VASP then ran HSE06 on two of the defect's structures and on the perfect cell, with the atoms held. Those are the states that were stable in r²SCAN or might become so, and the hybrid hasn't tested any other charge. The valence-band top is the perfect cell's highest level, moved by r²SCAN's step from its k-point to the true top, and the gap of 0.8 eV is HSE06's by our DFT code.", "As the Fermi level rises through the gap, the defect's charge goes from +1 to 0. (+1/0) is shallow: no deeper state of its electron was found, and a hydrogen-like model with a calculated band mass of 0.28 free-electron masses binds it by under 0.01 eV. No negative state was found to be stable in the gap.", "Counting from the valence-band top, the study from r²SCAN's energies, in the same gap, has (+1/0) shallow, under 0.01 eV from the conduction-band bottom by a hydrogen-like model.", "At a charge of +1, it has 9 Sr at 3.13 to 4.00 Å, where Si had 9 Sr at 3.18 to 3.83 Å.", "In HSE06 some of the charge is in a band at a charge of 0, so that state is left out.", "At a charge of −1 the extra electrons spread widely from each of the search's usual starting structures that settled in PBEsol, whose conduction band lies too low. So four distorted starting structures were relaxed again at a k-point where that band lies 0.17 eV higher. None gave a settled structure with those electrons localised in the gap. A DX centre isn't ruled out.", "These further numbers aren't settled. A state at a charge of 0 isn't counted, since some of the charge is in a band. If it is counted, then by HSE06's own states, at +1 and 0, (+1/0) lies 0.33 eV inside the conduction band. The energy of so spread an electron depends on the cell. At its one k-point, the perfect crystal's lowest empty level lies 0.51 eV above the conduction-band bottom, and the electron gains up to 0.08 eV by exchange with itself.", "The remaining notes are on the crystal's structure and ground state.", "At its size, the gap in r²SCAN is typically 20 to 40% too narrow, by our tests, and can be under half the real one."]}, "run_times": {"this_property": ["Our DFT code, r²SCAN single point (12 atoms, 24 k-points): 4 s on 4 vCPUs (Intel Xeon 6975P-C).", "Our DFT code, HSE06 single point with band energies (12 atoms, 54 k-points, bands at 3 k-points): 86 s on 32 vCPUs (AMD EPYC).", "Our DFT code, r²SCAN single point with band energies (12 atoms, 54 k-points, bands at 4 k-points): 6 s on 4 vCPUs (AMD EPYC 9R45).", "Our DFT code, r²SCAN DFPT Γ-point phonons, permittivity and Born charges with their ground state (12 atoms, 108 k-points, further k-points of its own for the field's response): 5.6 min on 4 vCPUs (Intel Xeon 6975P-C).", "pydefect, finite-size charge corrections, 10 runs: 2 to 3 s each on 4 vCPUs (AMD EPYC), summing to 24 s.", "Its runs, timed or not, include those on the perfect crystal, and the semilocal search for the defect's structures."]}}